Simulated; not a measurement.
{"formula": "Nb3Co8Al", "space_group": "P3m1", "property": "magnetocrystalline anisotropy and orbital moments", "method": {"name": "r²SCAN with spin–orbit coupling, in the projected form, by second variation, summed by tetrahedra, without the spins' canting", "program": "dft", "known_error": "On 20 ferromagnetic metals in our tests, given their measured structures and orders, it had the measured easy direction for 16 and the anisotropy constant within a factor of two for 10, but another order can reverse its sign. r²SCAN has no unique form for spins that can tilt. On 60 random magnets with small cells, in the DFT code but with smearing, older PAW data and coarser k-meshes, the spin–orbit part in its multicollinear form, which we trust less, differed from the projected form's by a median of 21%, and had the other sign for 6."}, "notes": ["The anisotropy is for 0 K, and includes the dipolar energy. We haven't tested the orbital moments against measurements.", "An element's sites are numbered as they come in the structure.", "The remaining notes are on the crystal's structure and ground state.", "r²SCAN puts the magnetic metals Cr, Fe and Co too low in energy beside many of their compounds, so one that has been made can seem unstable, most of all where that element is among its competing phases.", "r²SCAN can give a metal moments that are too large, or that the real one lacks, and can choose the wrong order."], "caution": "Some of these results are doubtful; see the notes after them.", "values": {"anisotropy_constant_MJ_per_m3": -0.048, "anisotropy_energy_meV_per_magnetic_atom": -0.0057, "easy_plane_at_right_angles_to": "c", "direction_is_clear_of_the_k_point_error": false, "spin_magnetisation_T": 1.03, "orbital_moments_μB": {"spins along c": {"Nb1": -0.02, "Nb2": 0.008, "Nb3": 0.006, "Co1": 0.115, "Co2": 0.084, "Co3": 0.088, "Co4": 0.085, "Al": -0.002}, "spins along a": {"Nb1": -0.007, "Nb2": 0.0, "Nb3": 0.012, "Co1": 0.098, "Co2": 0.077, "Co3": 0.094, "Co4": 0.086, "Al": -0.004}}}, "structure": {"cell": {"a": 4.763, "c": 7.803}, "sites": [["Nb", "1a", 0, 0, 0], ["Nb", "1a", 0, 0, 0.3756], ["Nb", "1b", "1/3", "2/3", 0.5012], ["Co", "1c", "2/3", "1/3", 0.4352], ["Co", "1c", "2/3", "1/3", 0.9352], ["Co", "3d", 0.4963, 0.5037, 0.184], ["Co", "3d", 0.8363, 0.1637, 0.6891], ["Al", "1b", "1/3", "2/3", 0.878]], "relaxed_in": "r²SCAN", "starting_structure": "a guess, made by putting other elements into another crystal's structure, and relaxing or resizing it with learned potentials"}, "ground_state": {"method": "r²SCAN", "program": "dft", "energy_above_hull_meV_per_atom": 81, "magnetic_order": "ferromagnetic"}, "notes_on_the_results": {"notes": ["Spin–orbit coupling is added to the collinear state by second variation. In r²SCAN the spin moments within atomic spheres are Nb1 −0.16, Nb2 0.38, Nb3 0.17, Co1 1.78, Co2 1.69, Co3 1.74, Co4 1.80 μB. The magnetic atoms are taken to be those of Co1, Co2, Co3 and Co4.", "The spins come out lying in the plane at right angles to c. Along c they cost 0.0057 meV per magnetic atom more, so K = −0.048 MJ/m³, to within about 0.089 from the k-points and how they are summed. K is too near its error, so which direction is easier isn't settled.", "In meV per magnetic atom, the energy along a less that along c is made of +0.0171 from spin–orbit coupling in second variation with smearing, −0.0214 from removing the smearing and −0.0015 from the dipolar fields between the atoms (without a sample's shape). Half the change in each element's spin–orbit energy is Nb −0.0012, Co +0.0201, Al +0.0001. That splits what two elements cause together equally between them, and would add up to the first part if second order were exact. The shares leave out what removing the smearing adds, so they are at best a rough guide to which element causes the anisotropy.", "Orbital moments are means over a site's atoms, projected on orthogonalised (Löwdin) atomic orbitals, in second variation, and positive where parallel to the atom's spin.", "The anisotropy field 2|K|/M would be 0.116 T, but no field, magnetic hardness or energy product is given as a value, since K's sign isn't settled.", "The dipolar part is summed over the spin density of the run without spin–orbit coupling. It leaves out each atom's field on itself, taking an atom to be all the points that lie nearest to it. With touching spheres as the atoms, it would be −0.0014 meV per magnetic atom, in place of −0.0015.", "In its projected form, r²SCAN sees the spin density only along the direction that is being tested, so a tilt of the spins away from that direction has no exchange field. Symmetry lets the spins cant when they lie along some of these directions. The projected form leaves out the energy of that canting, which can exceed the whole anisotropy, and reverse its sign.", "The finest k-mesh has 7,776 points. The directions' energies are summed on it by tetrahedra, which have no smearing but converge more slowly with the k-mesh. The density, the spin and orbital moments and the elements' shares have a Gaussian smearing of 0.1 eV. The PAW data and the cutoff, of 561 eV, are the defaults of the DFT code."]}, "run_times": {"this_property": ["r²SCAN single point (12 atoms, 288 k-points, spin-polarised): 37 s on 4 vCPUs (Intel Xeon).", "NumPy and SciPy, dipolar sum over the spin density: 5 s on 4 vCPUs (Intel Xeon).", "r²SCAN single point with force-theorem magnetic anisotropy, continued from the converged state, 2 runs (12 atoms, 288 k-points, spin-polarised): 8.3 min (2,304-point k-mesh for the non-self-consistent bands) and 17 min (7,776-point k-mesh for the non-self-consistent bands) on 4 vCPUs (Intel Xeon).", "Together these used 1.7 vCPU-hours."]}}